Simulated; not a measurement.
{"formula": "PbS", "space_group": "Fm-3m", "property": "the optical frequencies, with the atoms that move in each", "method": {"name": "lattice dynamics at Γ, starting from the crystal as relaxed in rev-vdW-DF2", "program": "VASP 6.6.1", "run_in": "rev-vdW-DF2", "as_run": ["VASP calculated the vibrations at Γ from displacements in rev-vdW-DF2, for the relaxed crystal."], "in_general": "The harmonic frequencies at the zone centre of the primitive cell are calculated in the ground state's own method and magnetic order, for a metal or an insulator. They leave out the longitudinal shift, anharmonicity and the rest of the zone, so they can't show that a crystal is stable. Against 15 or more crystals' measurements, r²SCAN's and HSE06's highest frequency was typically 2 or 3% off, more if soft. Our DFT code gives the force constants, or VASP the forces on displaced atoms, from which our own scripts take them. The scripts impose the crystal's symmetry and the acoustic sum rule, and find the modes."}, "notes": ["VASP calculated the vibrations at Γ from displacements in rev-vdW-DF2, for the relaxed crystal."], "values": {"lowest_optical_vibration_at_Γ_in_cm⁻¹": 66, "highest_vibration_at_Γ_without_the_longitudinal_shift_in_cm⁻¹": 66}, "structure": {"cell": {"a": 5.965}, "sites": [["Pb", "4a", 0, 0, 0], ["S", "4b", 0.5, 0.5, 0.5]], "relaxed_in": "rev-vdW-DF2", "starting_structure": "a measured one from the Crystallography Open Database"}, "notes_on_the_results": {"notes": ["Optical vibrations at Γ in cm⁻¹: 66 (×3). Its kinetic energy is 87% S and 13% Pb. In a polar crystal these are the transverse frequencies.", "Each element's frequency in cm⁻¹, if one of its atoms moved in every primitive cell, all in step, with the other atoms held, as a root mean square over sites and directions: Pb 24 and S 62. The root mean square of all the frequencies at Γ, with the three acoustic ones as zero, is 47 cm⁻¹."]}, "run_times": {"this_calculation": ["VASP, rev-vdW-DF2 forces in one displaced cell for Γ phonons, 2 runs (2 atoms, 9×9×9 k-mesh): 26 to 32 s each on 16 vCPUs (AMD EPYC)."]}}